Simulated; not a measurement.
{"material": "amorphous Ta₇₁Y₂₉ oxide", "nominal_atomic_percent": {"O": 68.85, "Ta": 22.12, "Y": 9.03}, "how_its_cells_were_made": "The learned potential PET-MAD-S 1.6 cooled 6 melts of about 100 atoms (starting temperature 4300 to 4500 K) at 95 to 98 K/ps, with its pressure corrected to DFT's, to 45% of their starting temperature, and then to 300 K in a few ps. VASP, in r²SCAN+rVV10 without spin, then relaxed each glass's atoms and volume at 0 K. Springs kept the hot anions from pairing. So fast a quench leaves more disorder than a real glass has, and the composition may really crystallise or unmix.", "cells": 6, "density": {"method": "The volume that VASP's r²SCAN+rVV10 gave after the learned potential's quench.", "known_error": "It was 4% from the measured density (root mean square) in 45 oxide glasses and dense films.", "g_per_cm3": 7.14}, "thermal_conductivity": {"method": "Calculated by the harmonic theory of Allen and Feldman, in r²SCAN+rVV10 without spin, by our plane-wave PAW DFT code. That relaxed each cell's atoms again at its volume, to 0.003 eV/Å, and found its force constants by perturbation theory, at 500 eV and Γ. They were interpolated to 4×4×4 wavevectors, with the long-ranged forces of the Born charges. A mode's diffusivity sums its couplings to the others by the heat flux, and we gave that sum's delta function a Gaussian's standard deviation of 1 to 1.1 meV, which is four spacings of the lower half of the modes. The modes have Bose–Einstein statistics, and the structure is frozen at every temperature. Anharmonicity, the long free paths of sound waves, any electrons' heat and a film's interfaces are left out.", "known_error": "It usually reads low, and it failed its check on films. For about 55 bulk oxide glasses at room temperature, it gave a median 0.8 of the measured value, and 0.65 to 1.1 for eight in ten. About a quarter of those were measured as diffusivities, which we multiplied by our own heat capacities. For 19 oxide and nitride films the median was 0.8 too, but that range was 0.5 to 1.6, and it predicted the changes between one laboratory's films no better than assuming none. In–Zn and In–Ga–Zn oxides read 0.45 to 0.75, and no oxide of Hf or Zr could be checked. Other temperatures are nearly unchecked, and the cold values can be much lower still, as Si₃N₄'s was at 100 K.", "numerical_tests": "In tests on three to fourteen oxide cells each, other k-points, a higher cutoff or HSE06 moved the value at 300 K by under 2%. Twice the atoms moved Al₂O₃'s by 2%, and SiO₂'s by −1 ± 8%. VASP's force constants, with our own sum, agreed within 3% in two cells.", "at_300_k_w_per_m_k": 0.706, "its_standard_error_over_the_cells": 0.02, "by_cell_at_300_k_w_per_m_k": {"1": 0.752, "2": 0.747, "3": 0.671, "4": 0.736, "5": 0.71, "6": 0.622}, "thermal_diffusivity_at_300_k_mm2_per_s": 0.312, "by_temperature_w_per_m_k": {"100 K": 0.37, "150 K": 0.499, "200 K": 0.591, "250 K": 0.658, "300 K": 0.706, "400 K": 0.769, "500 K": 0.806, "600 K": 0.828}}, "minimum_thermal_conductivity": {"method": "Cahill and Pohl's formula, for comparison, with the speeds of sound from Voigt's averages of VASP's r²SCAN+rVV10 elastic constants. For those a learned potential proposed how the ions follow a strain.", "known_error": "For about 75 oxides and nitrides, the value at 300 K was a median 1.0 times the measured one, and 0.7 to 1.6 for eight in ten. Such cells' Young's moduli average about a fifth under the measured ones, so the speeds are probably a tenth low.", "longitudinal_and_transverse_speeds_km_per_s": [4.13, 2.31], "at_300_k_w_per_m_k": 0.78, "at_high_temperature_w_per_m_k": 0.85}, "thermodynamics": {"method": "Our harmonic sums over the same r²SCAN+rVV10 modes of our DFT code, at constant volume.", "known_error": "They weren't checked against measurements. They leave out anharmonicity, expansion, the glass transition and the configurational entropy.", "heat_capacity_j_per_g_k": {"100 K": 0.14, "150 K": 0.204, "200 K": 0.252, "250 K": 0.289, "300 K": 0.317, "400 K": 0.353, "500 K": 0.374, "600 K": 0.387}, "vibrational_entropy_at_300_k_j_per_k_and_mole_of_atoms": 20.7, "zero_point_energy_mev_per_atom": 69.3}, "vibrations": {"method": "Our sums over the same harmonic r²SCAN+rVV10 modes and Allen–Feldman diffusivities of our DFT code, with the cells pooled. A participation ratio is 1 where all atoms share a mode's energy equally.", "known_error": "They weren't checked against measurements. In four cells of various glasses, VASP's wavenumbers agreed within about 5 cm⁻¹ (root mean square). So small a cell describes the lowest band poorly, and overstates a localised mode's participation ratio.", "columns": ["per cent of the modes", "their mean diffusivity in mm²/s", "per cent of the conductivity at 300 K", "their mean participation ratio at Γ", "per cent of the infrared intensity at Γ, by the Born charges of every cell"], "by_wavenumber_per_cm": {"0 to 50": [2.5, 0.673, 7.3, 0.21, 0.2], "50 to 100": [8.5, 0.448, 16.0, 0.26, 0.7], "100 to 150": [9.6, 0.363, 14.5, 0.31, 1.6], "150 to 200": [9.3, 0.311, 11.6, 0.35, 3.2], "200 to 250": [8.9, 0.281, 9.7, 0.37, 5.5], "250 to 300": [7.9, 0.275, 8.1, 0.38, 8.4], "300 to 350": [7.2, 0.286, 7.2, 0.36, 10.0], "350 to 400": [6.7, 0.278, 6.1, 0.33, 7.6], "400 to 450": [6.4, 0.244, 4.8, 0.28, 8.2], "450 to 500": [5.0, 0.213, 3.0, 0.23, 6.4], "500 to 550": [4.1, 0.207, 2.2, 0.19, 6.9], "550 to 600": [3.6, 0.202, 1.7, 0.16, 6.8], "600 to 650": [3.9, 0.246, 2.0, 0.19, 9.8], "650 to 700": [4.0, 0.253, 1.9, 0.21, 8.8], "700 to 750": [2.9, 0.273, 1.3, 0.19, 6.1], "750 to 800": [2.1, 0.315, 1.0, 0.2, 3.4], "800 to 850": [2.1, 0.278, 0.8, 0.17, 2.4], "850 to 900": [2.5, 0.171, 0.5, 0.14, 1.9], "900 to 950": [2.1, 0.123, 0.3, 0.1, 1.5], "950 to 1000": [0.7, 0.046, 0.0, 0.05, 0.5]}}, "dielectric_response": {"method": "Perturbation theory in r²SCAN+rVV10 by our DFT code, on a shifted 2×2×2 mesh, with the ions' part from the harmonic modes at Γ. One soft mode can dominate that part in a cell, so these are medians over every cell.", "known_error": "These weren't themselves checked against measurements. In 356 oxide cells both constants were a median 2% above those of a method in VASP, whose static constant erred by about 25% against measured oxides. That one was 1.6 to 1.8 times too high for five of nine films with much La or Zr, and only 0.4 to 0.6 of the four highest measured constants, those of Nb₂O₅, SrTa₂O₆, LaLuO₃ and a bismuth borate.", "electronic_dielectric_constant": 4.15, "static_dielectric_constant": 19.0, "mean_born_charges_e": {"O": -2.4, "Ta": 5.76, "Y": 4.09}}, "run_times": ["r²SCAN+rVV10 relaxation, perturbation theory with a field and Allen–Feldman sums in our DFT code, 6 runs (96 to 103 atoms): 494 to 730 s each on 16 vCPUs (AMD EPYC)."]}